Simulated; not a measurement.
{"series": "Loss of OiPr from Ga(OiPr)Z2 as a radical, in the gas", "what_changes": "the ligand Z, which stays", "about": "These values are gathered from the members' own records, and the series may have further members that aren't given here. A pair of members is compared in the methods that have both. The methods disagree on it if two put it in opposite orders, each by more than any stated margin, and it's otherwise too close to tell if one is within that margin. Signs are counted likewise. A percentage is null where the mean size is within the margin. Agreement between methods doesn't show that they're right.", "quantities": [{"quantity": "the reaction's enthalpy at 298 K, in kJ/mol", "methods_and_checks": ["Single points, in Gaussian bases, on PBE0-D3(BJ) structures, with shared vibrational and spin–orbit terms. CCSD(T) is in a triple-zeta basis, with MP2's correction to quadruple zeta. A member may never have been made. The check that follows covers only the members that are marked as within it. On 36 measured main-group bond enthalpies (nearly all to H, halogens or alkyls, and none of them to Ga or In), ωB97M-V is off by a mean of 10 kJ/mol (3.1%), and passes the marks that were set beforehand."], "members": [{"member": "GaH2(OiPr) (Z = H)", "ωB97M-V": 394.7, "PBE0-D3(BJ)": 380.5, "r²SCAN-D4": 379.6, "ωB97M(2)": 408.0, "CCSD(T)": 412.0}, {"member": "GaMe2(OiPr) (Z = Me)", "ωB97M-V": 401.0, "PBE0-D3(BJ)": 385.0, "r²SCAN-D4": 383.1, "ωB97M(2)": 412.7, "CCSD(T)": 417.7}, {"member": "GaCl2(OiPr) (Z = Cl)", "ωB97M-V": 359.9, "PBE0-D3(BJ)": 344.5, "r²SCAN-D4": 342.3, "ωB97M(2)": 374.6, "CCSD(T)": 380.6}, {"member": "Ga(NMe2)2(OiPr) (Z = NMe2, dimethylamido)", "ωB97M-V": 380.8, "PBE0-D3(BJ)": 362.0, "r²SCAN-D4": 351.9, "ωB97M(2)": 389.3, "CCSD(T)": 395.4}], "agreement": {"margin": 4.0, "all methods": {"on_each_member's_sign": {"agree": 4, "disagree": 0}, "on_each_pair's_order": {"agree": 5, "disagree": 0, "too_close_to_tell": 1}}, "PBE0-D3(BJ) against ωB97M-V": {"on_each_member's_sign": {"agree": 4, "disagree": 0}, "on_each_pair's_order": {"agree": 6, "disagree": 0}, "mean_difference": -16.1, "mean_absolute_difference_as_percent_of_the_mean_size": 4.2, "mean_absolute_difference_in_changes_between_members_as_percent_of_their_mean_size": 10.5}, "r²SCAN-D4 against ωB97M-V": {"on_each_member's_sign": {"agree": 4, "disagree": 0}, "on_each_pair's_order": {"agree": 5, "disagree": 0, "too_close_to_tell": 1}, "mean_difference": -19.9, "mean_absolute_difference_as_percent_of_the_mean_size": 5.2, "mean_absolute_difference_in_changes_between_members_as_percent_of_their_mean_size": 30.4}, "ωB97M(2) against ωB97M-V": {"on_each_member's_sign": {"agree": 4, "disagree": 0}, "on_each_pair's_order": {"agree": 6, "disagree": 0}, "mean_difference": 12.1, "mean_absolute_difference_as_percent_of_the_mean_size": 3.1, "mean_absolute_difference_in_changes_between_members_as_percent_of_their_mean_size": 14.7}, "CCSD(T) against ωB97M-V": {"on_each_member's_sign": {"agree": 4, "disagree": 0}, "on_each_pair's_order": {"agree": 6, "disagree": 0}, "mean_difference": 17.3, "mean_absolute_difference_as_percent_of_the_mean_size": 4.5, "mean_absolute_difference_in_changes_between_members_as_percent_of_their_mean_size": 13.8}}}, {"quantity": "the length of the bond that breaks, in Å", "methods_and_checks": ["Relaxed in PBE0-D3(BJ), in the DFT code. On 33 measured gas-phase bond lengths, PBE0-D3(BJ) is off by a mean of 0.009 Å (0.5%), and passes the marks that were set beforehand."], "members": [{"member": "GaH2(OiPr) (Z = H)", "PBE0-D3(BJ)": 1.774}, {"member": "GaMe2(OiPr) (Z = Me)", "PBE0-D3(BJ)": 1.792}, {"member": "GaCl2(OiPr) (Z = Cl)", "PBE0-D3(BJ)": 1.75}, {"member": "Ga(NMe2)2(OiPr) (Z = NMe2, dimethylamido)", "PBE0-D3(BJ)": 1.783}]}]}